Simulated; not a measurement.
{"formula": "NbV2Ru3", "space_group": "Pmma", "property": "Bader charges", "method": {"name": "r²SCAN, with Bader's analysis of the density", "program": "our DFT code", "known_error": "In our tests on over 100 crystals, our DFT code's and VASP's mean charges of an element differed by 0.01 e in the median, and by about 0.3 e at most, in perchlorates, where our DFT code's match a calculation with all the electrons."}, "notes": ["Sites are numbered by element in the order of the structure's list, and are given only where an element's atoms differ by 0.05 e or more.", "A Bader charge is not an oxidation state: in a salt it's usually smaller, and in an alloy it also counts how the atoms share the space.", "Our own script averages the atoms' charges, and gives any maximum of the density on a bond between two like atoms of a non-metal or metalloid to those atoms.", "Electrons between the atoms, as in an electride, count as an atom's unless the density has a maximum there.", "The remaining notes are on the crystal's structure and ground state.", "r²SCAN can give a metal moments that are too large, or that the real one lacks, and can choose the wrong order."], "values": {"mean_charges_e": {"Nb": 1.24, "V": 1.05, "Ru": -1.11}, "charges_of_unlike_sites_e": {"Ru1": -1.08, "Ru2": -1.13}, "mean_basin_volumes_Å3": {"Nb": 12.1, "V": 10.0, "Ru": 18.0}}, "structure": {"cell": {"a": 13.067, "b": 2.993, "c": 4.396}, "sites": [["Nb", "2e", 0.25, 0, 0.1785], ["V", "4i", 0.0733, 0, 0.6839], ["Ru", "2f", 0.25, 0.5, 0.6801], ["Ru", "4j", 0.0872, 0.5, 0.1883]], "relaxed_in": "r²SCAN", "starting_structure": "a calculated one from the Open Quantum Materials Database"}, "ground_state": {"method": "r²SCAN", "program": "our DFT code", "energy_above_hull_meV_per_atom": 66, "magnetic_order": "antiferromagnetic"}, "notes_on_the_results": {"notes": ["The remaining notes are on the crystal's structure and ground state.", "Another structure of this formula, one from OQMD in space group P4/mmm, lies 54 meV per atom below the crystal."]}, "run_times": {"this_property": ["Our DFT code, r²SCAN single point with Bader charges (24 atoms, 264 k-points, spin-polarised): 87 s on 16 vCPUs (Intel Xeon)."]}}